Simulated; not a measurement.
{"property": "core-level binding energies and their shifts (XPS)", "surface": "bare Ru(0001)", "species": "What this step leaves on the surface.", "step": "Dissociative adsorption, on bare Ru(0001): MoCl₅ dissociates at its bond to Cl", "equation": "MoCl₅ → MoCl₄* + Cl*", "notation": "A star marks what is bound to the surface.", "molecules": ["MoCl₅, molybdenum pentachloride"], "structure_from": "r²SCAN+rVV10 in our DFT code relaxed it, after a search with a learned potential. In that functional the step's energy is -6.79 eV, where a negative one is downhill. That doesn't show that the step occurs, and the product may have lower forms.", "series": ["Core levels after a step on several surfaces: MoCl₅ dissociates at its bond to Cl, changing the surface", "Core levels after a step on bare Ru(0001): MCl₅ dissociates at its bond to Cl, changing the central atom M", "Core levels after a step on bare Ru(0001): a precursor of Mo dissociates at its bond to Cl, changing the rest of the precursor", "Core levels after a step on bare Ru(0001): MoCl₅ loses one Cl after another, the first as it arrives from the gas, changing the number of ligands already lost"], "slab": "The slab was cut from the bulk crystal, with 4 atomic layers. The lowest 2 are held at the bulk's places. Here its cell has 64 Ru, Mo and 5 Cl in all, on 1.01 nm², which makes 0.99 of the added species per nm².", "definition": "A binding energy is the energy that takes one electron out of that atom's core shell, with the other electrons relaxed and the nuclei held, as in the main line of an X-ray photoelectron spectrum (XPS). It counts from the Fermi level. For a shift from a gas, the clean face's work function is added. A shift is this line less the other, so that a positive one is a higher binding energy. Its initial-state part is the change in the depth of the shell's Kohn–Sham level without a hole, and its final-state part is the rest, which is negative where the hole is better screened. Satellites, multiplets and vibrations are left out.", "method": "Plane-wave PAW DFT in VASP 6.6.1, in r²SCAN, RPBE and PBEsol, all on that one structure, with a cutoff of 450 eV, real-space projectors, Gaussian smearing of 0.15 eV, a shifted 3×3 mesh, and the Coulomb kernel cut off across the vacuum. The PAW files are Ru, Mo_sv and Cl_GW. Each energy is the difference of two self-consistent total energies, with and without the hole (ΔSCF). The hole is spherical and has no spin, and the rest of the core is frozen. The runs are spin-polarised, with a free moment. The electron goes to the Fermi level. Our own classical correction, for a charge and its mirror image with the calculated dipole, takes out the repulsion of the hole's periodic images. Where a run lost the species' moment, it was started again with a moment held at first and then freed, and the lower state is used, unless that start failed or strongly magnetised the slab. Charges are Bader's, from critic2, and count the hole's own. They're only a rough guide to a shift, since a hole makes its atom's basin swell, and the border between two atoms of one element moves easily. So a species' gain of Bader electrons overstates what the hole draws from the slab, most of all where its atom is bonded to the surface. A bond here is a distance within about 0.4 Å of the sum of two covalent radii.", "scale": "The calculation gives only differences, so each functional is made to match one measured line of each element, which no shift depends on: Mo 3d5/2 at 227.9 eV from the Fermi level in molybdenum (as given by the X-Ray Data Booklet); Cl 2p3/2 at 207.39 eV in HCl gas (as given by Beach, 1985); Ru 3d5/2 at 280 eV from the Fermi level in ruthenium (as given by the X-Ray Data Booklet).", "known_errors": "Our lab check was on faces of metals, clean and with atoms or small molecules. r²SCAN missed 19 measured shifts of the substrate's own top atoms by 0.07 eV on average, or 20% of their mean size (RPBE by 0.06 eV and PBEsol by 0.06 eV), and by 0.1 at most, and had the right sign in 15 of the 15 of 0.2 eV or more. It missed 34 binding energies by 0.20 eV on average, or 0.05% (RPBE by 0.26 eV and PBEsol by 0.27 eV), and by 0.7 at most. In a change of those from one species or surface to another it missed by 0.29 eV, or 23% of the changes' mean size. That met our own marks. It had no case like this one, with such a species on this sort of substrate, so these values' errors may be larger. A transition metal's own line in a compound is less sure: r²SCAN missed 6 measured shifts of Ti, Cr, Fe and Co between gases by 0.45 eV on average, or 18% (HSE06 by 0.30 eV). The scale of Mo is set in a metallic crystal, and carries over to other materials less well. On such scales r²SCAN's binding energies of gases were off from measurements by -0.1 to +0.1 eV for Sn, -1.2 to -0.3 eV for Ti, -1.1 to -0.3 eV for Cr, +0.3 to +0.4 eV for Fe and +0.2 to +0.9 eV for Co (at most 0.3%), and no other element was tested. A distance between such a line and another element's has that error too, and shifts between like compounds should be surer. On the molecules by which we chose the PAW files, r²SCAN's shifts differed on average from those of all-electron PySCF, whose whole core relaxes, by 0.17 eV for Mo (3%; 4 molecules; 0.04 eV in the final-state part alone), 0.09 eV for Cl (3%; 7 molecules; 0.03 eV in the final-state part alone) and 0.34 eV for Ru (5%; 3 molecules; 0.07 eV in the final-state part alone). In tests on Al, Cu or Ru, a line moved by 0.02 eV on average and 0.07 at most with the holes twice as far apart, at the same coverage (6 holes, in PBEsol); by 0.01 eV on average and 0.02 at most with a finer k-mesh (6 holes, in PBEsol); by 0.04 eV on average and 0.14 at most with a cutoff of 600 eV and exact projectors (6 holes, in r²SCAN). At the top of a tall species the holes' distance moved one by 0.11 eV. No thicker slab of a metal was tested. No shift of a surface species from a free molecule was checked against measurements, and such a one also has the error of the face's vacuum level. The lines are for this coverage, and include the field of the species in the other cells. In three PBEsol tests outside metals, a quarter of the coverage moved a line by 0.14 to 0.37 eV, or 14 to 27% of the species' change to the vacuum level. A line also depends on its structure: bonds 0.02 Å shorter moved one molecule's Hf 4f by 0.22 eV.", "doubts_on_the_structure": ["Each line's atom is described by its bonds in the structure that was used."], "substrate": {"about": "Its own lines are of a hole in a supercell of 96 atoms of the bulk crystal, at the slab's calculated lattice. The scales' crystals have lattices of their own, so even a pure metal's line can differ a little from the one that sets its scale.", "binding_energy_eV": {"Ru 3d5/2": {"r²SCAN": 279.99, "RPBE": 280.0, "PBEsol": 279.99}}, "clean_face's_work_function_eV": {"r²SCAN": 5.05, "RPBE": 4.87, "PBEsol": 5.17}, "work_function_with_the_species_in_r²SCAN_eV": 4.78}, "lines": [{"line": "Mo 3d5/2", "atom": "Mo1", "which_is": "Mo in Cl4Mo, bonded to 4 Cl, and to Ru of the surface", "atoms_like_it_with_itself": 1, "bond_lengths_ang": {"Cl": [2.43, 2.43, 2.45, 2.47], "surface Ru": [2.18]}, "height_over_the_clean_face's_outermost_heavy_atom_ang": 2.2, "doubt": "The atom has a moment, so its measured line is split by the hole's spin, and this is only about the mean of those parts.", "binding_energy_eV": {"r²SCAN": 228.25, "RPBE": 228.12, "PBEsol": 228.1}, "shifts": [{"from": "free Mo(CO)6's Mo bonded to 6 C", "eV": {"r²SCAN": -1.55, "RPBE": -1.73, "PBEsol": -1.52}, "initial-state_part_in_r²SCAN_eV": 1.5, "final-state_part_in_r²SCAN_eV": -3.05}], "in_r²SCAN": {"bader_charge_without_and_with_the_hole_e": [1.33, 0.92], "species'_gain_of_bader_electrons_with_the_hole": 1.25, "moment_without_and_with_the_hole_muB": [1.11, 0.0], "correction_for_the_hole's_images_already_included_eV": 0.0}}, {"line": "Cl 2p3/2", "atom": "Cl2", "which_is": "Cl, bonded to 3 Ru of the surface", "atoms_like_it_with_itself": 1, "bond_lengths_ang": {"surface Ru": [2.45, 2.49, 2.54]}, "height_over_the_clean_face's_outermost_heavy_atom_ang": 1.9, "binding_energy_eV": {"r²SCAN": 198.76, "RPBE": 198.83, "PBEsol": 198.9}, "shifts": [{"from": "free HCl's Cl bonded to H", "eV": {"r²SCAN": -3.58, "RPBE": -3.69, "PBEsol": -3.32}, "initial-state_part_in_r²SCAN_eV": 0.9, "final-state_part_in_r²SCAN_eV": -4.48}], "in_r²SCAN": {"bader_charge_without_and_with_the_hole_e": [-0.47, -0.02], "species'_gain_of_bader_electrons_with_the_hole": 0.64, "correction_for_the_hole's_images_already_included_eV": -0.01}}, {"line": "Cl 2p3/2", "atom": "Cl3", "which_is": "Cl in Cl4Mo, bonded to Mo, and to 2 Ru of the surface", "atoms_like_it_with_itself": 2, "bond_lengths_ang": {"Mo": [2.45], "surface Ru": [2.59, 2.63]}, "height_over_the_clean_face's_outermost_heavy_atom_ang": 2.3, "binding_energy_eV": {"r²SCAN": 199.01, "RPBE": 199.05, "PBEsol": 199.11}, "shifts": [{"from": "free HCl's Cl bonded to H", "eV": {"r²SCAN": -3.33, "RPBE": -3.47, "PBEsol": -3.11}, "initial-state_part_in_r²SCAN_eV": 0.99, "final-state_part_in_r²SCAN_eV": -4.32}], "in_r²SCAN": {"bader_charge_without_and_with_the_hole_e": [-0.54, -0.04], "species'_gain_of_bader_electrons_with_the_hole": 0.68, "correction_for_the_hole's_images_already_included_eV": -0.01}}, {"line": "Cl 2p3/2", "atom": "Cl4", "which_is": "Cl in Cl4Mo, bonded to Mo, and to Ru of the surface", "atoms_like_it_with_itself": 2, "bond_lengths_ang": {"Mo": [2.43], "surface Ru": [2.51]}, "height_over_the_clean_face's_outermost_heavy_atom_ang": 2.5, "binding_energy_eV": {"r²SCAN": 198.54, "RPBE": 198.59, "PBEsol": 198.62}, "shifts": [{"from": "free HCl's Cl bonded to H", "eV": {"r²SCAN": -3.81, "RPBE": -3.94, "PBEsol": -3.6}, "initial-state_part_in_r²SCAN_eV": 0.36, "final-state_part_in_r²SCAN_eV": -4.17}], "in_r²SCAN": {"bader_charge_without_and_with_the_hole_e": [-0.56, -0.02], "species'_gain_of_bader_electrons_with_the_hole": 0.66, "correction_for_the_hole's_images_already_included_eV": -0.02}}, {"line": "Ru 3d5/2", "atom": "Ru5", "which_is": "surface Ru bonded to 9 Ru, and to Cl of the species", "atoms_like_it_with_itself": 9, "bond_lengths_ang": {"Ru": "2.56 to 2.72", "species Cl": [2.49]}, "height_over_the_clean_face's_outermost_heavy_atom_ang": 0.0, "binding_energy_eV": {"r²SCAN": 279.72, "RPBE": 279.74, "PBEsol": 279.76}, "shifts": [{"from": "the substrate's own line", "eV": {"r²SCAN": -0.27, "RPBE": -0.26, "PBEsol": -0.23}, "initial-state_part_in_r²SCAN_eV": -0.23, "final-state_part_in_r²SCAN_eV": -0.04}], "in_r²SCAN": {"bader_charge_without_and_with_the_hole_e": [0.09, -0.2], "range_of_the_like_atoms'_initial-state_shifts_from_this_one_eV": [-0.12, 0.05], "correction_for_the_hole's_images_already_included_eV": 0.0}}, {"line": "Ru 3d5/2", "atom": "Ru6", "which_is": "surface Ru bonded to 9 Ru, and to Mo of the species", "atoms_like_it_with_itself": 1, "bond_lengths_ang": {"Ru": "2.62 to 2.74", "species Mo": [2.18]}, "height_over_the_clean_face's_outermost_heavy_atom_ang": 0.0, "binding_energy_eV": {"r²SCAN": 279.96, "RPBE": 279.98, "PBEsol": 279.96}, "shifts": [{"from": "the substrate's own line", "eV": {"r²SCAN": -0.03, "RPBE": -0.02, "PBEsol": -0.03}, "initial-state_part_in_r²SCAN_eV": -0.21, "final-state_part_in_r²SCAN_eV": 0.18}], "in_r²SCAN": {"bader_charge_without_and_with_the_hole_e": [-0.14, -0.45], "moment_without_and_with_the_hole_muB": [-0.19, -0.04], "correction_for_the_hole's_images_already_included_eV": 0.0}}], "agreement_of_the_functionals": {"shifts_whose_sign_they_agree_on": 5, "shifts_whose_sign_they_disagree_on": 0, "other_shifts_within_0.1_eV_of_zero_in_one_or_more": 1, "their_mean_span": "0.22 eV, or 11% of the shifts' mean size"}, "clean_face's_top_atoms'_binding_energies_in_r²SCAN_eV": ["Ru bonded to 9 Ru, 0.0 Å deep: 279.65", "Ru bonded to 12 Ru, 2.0 Å deep: 280.16"], "structure": {"about": "In Å, with z along the outward normal. The atoms with lines are numbered, and the rest of the species and the slab's nearest atoms follow.", "cell_ang": [[10.788, 0.0, 0.0], [-5.394, 9.343, 0.0], [0.0, 0.0, 19.0]], "atoms": ["Mo1 0.00 0.00 0.00", "Cl2 1.44 -5.54 -0.25", "Cl3 0.01 -2.45 0.05", "Cl4 2.41 0.02 0.34", "Ru5 2.73 -4.68 -2.20", "Ru6 0.04 0.00 -2.18", "Cl -0.02 2.46 0.05", "Cl -2.41 0.01 0.33", "Ru 1.37 -7.01 -2.21", "Ru -2.68 -0.02 -2.15", "Ru 2.76 0.00 -2.14", "Ru 0.04 -4.72 -2.21", "Ru 1.40 -3.90 -4.25", "Ru 2.74 -6.24 -4.25", "Ru 4.09 -3.89 -4.24", "Ru -1.27 2.37 -2.19", "Ru -1.31 -2.37 -2.18", "Ru -1.32 0.77 -4.28", "Ru 1.40 0.78 -4.28", "Ru 0.04 -1.57 -4.29", "Ru 1.37 -2.35 -2.19", "Ru 1.38 2.38 -2.18", "Ru 5.45 -4.64 -2.21", "Ru 4.12 -2.34 -2.20"]}, "run_times": ["the ground state of a slab in VASP, in PBEsol and then RPBE and then r²SCAN (70 atoms): 2,668 s on 16 vCPUs (AMD EPYC).", "a core hole of a slab in VASP, in PBEsol and then RPBE and then r²SCAN, 6 runs (70 atoms): 2,376 to 4,030 s each on 16 vCPUs (AMD EPYC, Intel Xeon).", "a core hole of a slab in VASP, in r²SCAN and then RPBE and then PBEsol (70 atoms): 2,707 s on 16 vCPUs (AMD EPYC)."]}